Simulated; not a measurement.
{"formula": "Rb2PbTh2Te6", "space_group": "C2/m", "property": "effective masses", "method": {"name": "r²SCAN+rVV10 without spin–orbit coupling or phonons, as the bare bands' conductivity masses, averaged over each edge's carriers at 300 K", "program": "The DFT code and BoltzTraP2 26.3.1", "known_error": "We have no test on the bands of thorium, whose masses depend strongly on the functional."}, "notes": ["A carrier's mass is the harmonic mean over directions.", "The distance to the next band is the least at one k-point, among the states within 0.1 eV of the edge.", "In reality an actinide's 5f bands are much changed by spin–orbit coupling and by correlation, which are left out, so the figures for any edge that is made of them are only a rough guide.", "Coordinates of k are in the reciprocal axes of the conventional cell.", "The remaining notes are on the crystal's structure and ground state.", "The gap in r²SCAN+rVV10 is typically 20 to 30% too narrow, by our tests.", "With spin–orbit coupling a gap in r²SCAN+rVV10 is usually too narrow, so it needn't be nearer the real one than the gap without."], "values": {"electron_mass_mₑ": 1.4, "electron_masses_by_direction_mₑ": {"at 5° from [101]": 1.0, "along b": 1.6, "at 2° from [10−1]": 2.1}, "electron_density_of_states_mass_mₑ": 1.8, "effective_density_of_conduction_states_at_300_K_per_cm3": 5.9e+19, "conduction_bottom_at": "zone-boundary point k = (0, 1, 0)", "distance_to_the_next_conduction_band_eV": 0.05, "hole_mass_mₑ": 1.5, "hole_masses_by_direction_mₑ": {"along b": 0.93, "along a": 1.2, "normal to the ab plane": 5.6}, "hole_density_of_states_mass_mₑ": 2.6, "effective_density_of_valence_states_at_300_K_per_cm3": 1.1e+20, "valence_top_at": "near k = (0, 0.4, 0)", "distance_to_the_next_valence_band_eV": 0.12}, "structure": {"cell": {"a": 7.936, "b": 13.784, "c": 8.891, "beta": 106.56}, "sites": [["Rb", "4g", 0, 0.1609, 0], ["Pb", "2c", 0, 0, 0.5], ["Th", "4h", 0, 0.3333, 0.5], ["Te", "4i", 0.2829, 0, 0.2924], ["Te", "8j", 0.2394, 0.1726, 0.7065]], "relaxed_in": "r²SCAN+rVV10", "starting_structure": "a calculated one from the Alexandria database"}, "ground_state": {"method": "r²SCAN+rVV10", "program": "dft", "energy_above_hull_meV_per_atom": 5, "magnetic_order": "none"}, "run_times": {"this_property": ["r²SCAN+rVV10 single point with band energies, 6 runs (11 atoms, 3×3×3 k-mesh): from 10 s (bands at 38 k-points) to 68 s (bands at 320 k-points) on 16 vCPUs (Intel Xeon), summing to 3.1 min.", "r²SCAN+rVV10 single point with band energies (11 atoms, 3×3×3 k-mesh, bands at 1 k-point): 24 s on 4 vCPUs (Intel Xeon).", "BoltzTraP2, band interpolation and Boltzmann transport (11 atoms, 9 bands, 601 irreducible k-points): 15 s on 4 vCPUs (Intel Xeon).", "Together these used 52 vCPU-minutes."]}}